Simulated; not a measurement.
{"formula": "Se3S2", "space_group": "Cc", "property": "dielectric response", "method": {"name": "r²SCAN perturbation theory for the field, and r²SCAN+rVV10 finite displacements for the vibrations, at 0 K", "program": "dft", "known_error": "In our tests against measurements, in r²SCAN, electronic permittivities of main-group and closed-shell compounds were typically 4% too high (65 crystals), and static ones under 20 were 4% off (85, mostly measured at room temperature)."}, "notes": ["The indices and the reflectance, at normal incidence, hold well below the gap and above the vibrations, and the polarisability is by Clausius and Mossotti's relation. A single permittivity is a mean over directions, and the single index and the reflectance follow from the mean electronic permittivity. The principal indices are listed lowest first, and the birefringence is their spread.", "Tensors have x along a and y in the plane of a and b, and a Born tensor is that of the atom at its site's listed position, with a row for each direction of the field. An element's sites are numbered in the structure's order.", "The listed frequencies are harmonic, at Γ and transverse, with each degenerate set given once. Stability away from Γ wasn't calculated.", "The static permittivity is for a cell that keeps its shape, so it leaves out any part from a piezoelectric strain.", "The remaining notes are on the crystal's structure and ground state.", "The gap in r²SCAN+rVV10 is typically 20 to 30% too narrow, by our tests."], "caution": "The crystal's structure or ground state is in some doubt; see the notes after the results.", "structure": {"cell": {"a": 8.909, "b": 13.42, "c": 5.981, "beta": 114.75}, "sites": [["Se", "4a", 0, 0.0622, 0], ["Se", "4a", 0.1406, 0.3355, 0.477], ["Se", "4a", 0.368, 0.1548, 0.9423], ["S", "4a", 0.2218, 0.179, 0.5437], ["S", "4a", 0.3651, 0.4371, 0.1092]], "relaxed_in": "r²SCAN+rVV10", "starting_structure": "a calculated one from the Open Quantum Materials Database"}, "values": {"static_permittivity": 5.69, "electronic_permittivity": 5.32, "ionic_permittivity": 0.37, "refractive_index": 2.31, "principal_refractive_indices": [1.994, 2.343, 2.549], "birefringence": 0.555, "reflectance_below_the_gap": 0.156, "electronic_polarisability_Å3_per_formula_unit": 22.9, "static_permittivity_tensor": [[6.42, 0, 0.72], [0, 4.15, 0], [0.72, 0, 6.5]], "electronic_permittivity_tensor": [[5.89, 0, 0.49], [0, 3.98, 0], [0.49, 0, 6.1]], "born_charges_e": [{"site": "Se1", "mean": 0.2, "tensor": [[-0.08, 0.5, 0], [0.28, -0.01, -0.23], [-0.23, -0.02, 0.68]]}, {"site": "Se2", "mean": 0.35, "tensor": [[1.01, -0.18, 0.09], [0.14, 0.28, -0.15], [0.02, -0.08, -0.26]]}, {"site": "Se3", "mean": -0.09, "tensor": [[-0.3, 0.14, 0.24], [-0.02, -0.12, 0.09], [-0.01, -0.07, 0.16]]}, {"site": "S1", "mean": -0.21, "tensor": [[-0.38, 0.44, -0.33], [-0.06, -0.07, -0.19], [0.07, 0.02, -0.18]]}, {"site": "S2", "mean": -0.25, "tensor": [[-0.26, 0.04, 0.01], [0.14, -0.08, -0.39], [0.14, 0.33, -0.39]]}], "infrared_active_frequencies_cm-1": [29, 31, 36, 39, 51, 53, 64, 74, 82, 87, 106, 120, 139, 151, 165, 177, 182, 233, 240, 323, 324, 343, 346, 355, 363, 414, 424], "permittivity_that_each_adds": [0.0, 0.06, 0.0, 0.12, 0.01, 0.02, 0.02, 0.0, 0.04, 0.02, 0.0, 0.01, 0.0, 0.0, 0.0, 0.0, 0.01, 0.0, 0.02, 0.0, 0.01, 0.0, 0.0, 0.01, 0.0, 0.0, 0.0], "other_optical_frequencies_cm-1": [], "highest_polar_longitudinal_frequency_cm-1": 424}, "ground_state": {"method": "r²SCAN+rVV10", "program": "dft", "energy_above_hull_meV_per_atom": 121, "magnetic_order": "none"}, "notes_on_the_results": {"notes": ["Of the 0.37 that the ions add to the mean permittivity, 0.12 comes from the vibration at 39 cm⁻¹ (kinetic energy 75% Se and 25% S), 0.06 from that at 31 cm⁻¹ (70% Se and 30% S) and 0.04 from that at 82 cm⁻¹ (79% Se and 21% S). The polar vibrations' mean frequency, weighted by what each adds and taken over inverse squares, is 47 cm⁻¹.", "The lowest optical vibration's kinetic energy is 66% Se and 34% S, and the highest one's 76% S and 24% Se.", "The remaining notes are on the crystal's structure and ground state.", "The crystal's relaxation moved far from the starting structure."]}, "run_times": {"this_property": ["r²SCAN+rVV10 finite-difference Γ-point phonons with their ground state (10 atoms, 54 k-points): 84 s on 16 vCPUs (AMD EPYC).", "r²SCAN DFPT permittivity and Born charges with their ground state (10 atoms, 54 k-points, further k-points of its own for the field's response): 38 s on 16 vCPUs (AMD EPYC).", "Together these used 33 vCPU-minutes."]}}